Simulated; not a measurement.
{"formula": "SrCaCuO3", "space_group": "Imm2", "property": "orbital make-up of the electronic states", "method": {"name": "r²SCAN+U (U = 3 eV on Cu), with Löwdin's projections of the states", "program": "our DFT code", "known_error": "In our tests on eleven compounds of Cr to Ni, VASP's U, which acts on other orbitals than our DFT code's, gave the d states 1 to 9 points more of the valence edge, in one made the lowest empty state another band's, and moved the d states' centre up by up to 0.4 eV and the anion's p down by up to 0.6 in the five where those were compared, while another choice of orbitals often changes a share by 10 to 60% of itself."}, "notes": ["Our DFT code projects the states on free atoms' orbitals, made orthogonal by Löwdin's method, and our own script averages over energy, so counts and shares are approximate.", "A shell's centre is the mean energy of the middle 80% of its filled states, over all its element's atoms, and its marks are the means around their 10% and 90% points. Its count includes its share of the bonds, so a formally empty shell has one too.", "What a shell has below the lowest energy that is counted, as in the 2s bands of N, O and F, is left out, so its count can be short.", "Energies are from the valence-band top, and states are counted down to −12 eV. A shell may have gaps between its marks, so its centre is a mean and needn't be a level. Weight in a distant band can pull a mark far out, and the centre too.", "The U lowers the filled states of the shell that it acts on and raises the empty ones, so these figures depend on its size.", "The shares of the highest filled and the lowest empty state are means over any states that are degenerate with them. Those within 0.3 eV can differ, since a flatter band nearby can outweigh that state.", "The rest of the states lies in shells that aren't named, such as most elements' outer s, or in no orbital, as between the atoms. Most metals' empty p shells aren't projected on, so their neighbours' counts and shares take in part of that weight.", "The empty d shells of Sr and Ca are projected on for the shares, and not for the counts.", "The d shells of Sr and Ca are wide enough to take in part of the neighbours' states, so their weight in the filled states can be too high.", "The remaining notes are on the crystal's structure and ground state.", "In our tests on ten oxides and oxychlorides of divalent Cu, the gap in r²SCAN with a U missed measured ones by 0.4 eV on average, and was from 1.0 too narrow to 0.4 too wide.", "r²SCAN+U can choose the wrong magnetic order, or give one to a crystal that really has none."], "caution": "The crystal's structure or ground state is in some doubt; see the notes after the results.", "structure": {"cell": {"a": 3.377, "b": 3.858, "c": 12.429}, "sites": [["Sr", "2a", 0, 0, 0], ["Ca", "2a", 0, 0, 0.2969], ["Cu", "2a", 0, 0, 0.6496], ["O", "2a", 0, 0, 0.4889], ["O", "2a", 0, 0, 0.805], ["O", "2b", 0, 0.5, 0.6554]], "relaxed_in": "r²SCAN+U (U = 3 eV on Cu)", "starting_structure": "a calculated one from the Materials Project"}, "values": {"filled_shells": {"Cu 3d": {"electrons_per_atom": 9.3, "centre_eV": -4.02, "lower_mark_eV": -5.3, "upper_mark_eV": -1.7}, "O 2p": {"electrons_per_atom": 5.3, "centre_eV": -2.25, "lower_mark_eV": -4.7, "upper_mark_eV": -1.0}}, "shares_within_0.3_eV_of_the_valence_band_top_percent": {"O 2p": 68, "Cu 3d": 24, "Ca 3d": 2, "Sr 4d": 1, "the rest": 5}, "shares_within_0.3_eV_of_the_conduction_band_bottom_percent": {"Cu 3d": 51, "O 2p": 39, "Sr 4d": 2, "Ca 3d": 1, "the rest": 7}, "shares_of_the_highest_filled_state_percent": {"O 2p": 70, "Cu 3d": 22, "Ca 3d": 2, "Sr 4d": 1, "the rest": 4}, "shares_of_the_lowest_empty_state_percent": {"Cu 3d": 56, "O 2p": 35, "Sr 4d": 2, "Ca 3d": 1, "the rest": 6}}, "ground_state": {"method": "r²SCAN+U", "program": "our DFT code", "energy_above_hull_meV_per_atom": 21, "magnetic_order": "antiferromagnetic"}, "notes_on_the_results": {"notes": ["The remaining notes are on the crystal's structure and ground state.", "The electrons with a U may settle in several states, and this is the lowest that a search found in this cell."]}, "run_times": {"this_property": ["Our DFT code, r²SCAN+U single point with density of states, 2 runs (12 atoms, 180 k-points, 1,584-point k-mesh for the density of states, spin-polarised): 62 to 69 s each on 16 vCPUs (AMD EPYC).", "Of these, the runs added for the analysis of the shells (methods run: r²SCAN+U) used 17 vCPU-minutes.", "Of these, the runs added for the analysis of the band edges (methods run: r²SCAN+U) used 18 vCPU-minutes.", "A calculation may also rest on runs that weren't added for it."]}}